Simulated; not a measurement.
{"material": "amorphous La₀.₆Sc₀.₄O₁.₅ on SiGe", "family": "amorphous insulators on silicon, germanium and other cubic channels", "design": {"channel": "SiGe", "host": "La", "guest": "Sc", "share": 0.4, "nitrogen": 0}, "what": "one periodic stack of amorphous La₀.₆Sc₀.₄O₁.₅ and SiGe(001), with two interfaces", "formula": "La26Sc18Ge44O82Si44", "method": "A stack is periodic, with two abrupt interfaces on SiGe(001), and has no native oxide, interlayer, hydrogen or fixed charge. The insulator has just enough extra anions to take the electrons of the faces' cut bonds. The channel is an unstrained, ordered cell of eight atoms, and not a random alloy. The insulator was melted and quenched between the faces by the learned potential PET-MAD, with every mass set to 25 u, under restraints that keep the channel whole, its back bonds free of anions, the anions apart and the film unpolarised. Then r²SCAN relaxed it for up to about eight steps at one k-point, with the channel's inner planes held, and lined up the two sides by the potentials at their atoms. The insulator's edges are medians over 6 cells of the glass alone, which PET-MAD quenched and r²SCAN relaxed. They are from PBE0 with 1/ε∞ of exact exchange, in one snapshot of PET-MAD's zero-point and 300 K vibrations. The channel's edges are HSE06's at r²SCAN's lattice, with the valence edge raised as spin–orbit coupling raises r²SCAN's. The code is our DFT code, but for the channel's lattice and spin–orbit shift and the glass's ε∞, which are VASP's.", "check_against_measurements": {"summary": "This method failed its check, against internal photoemission from one group on 12 channels and photoemission from seven groups on silicon. Between channels, a change in the insulator's conduction edge over the channel's valence edge was 0.68 eV off (root mean square), where 0.5 was allowed and predicting no change gives 0.70. A change of insulator was 0.69 eV off for electrons, against 0.64, and 0.87 for holes, against 0.92. Without silica, both were about twice as far off as predicting no change. Against internal photoemission, the conduction edges of insulators other than silica lay 0.5 eV too low on silicon, on average, and 0.5 eV too high on germanium. Barriers for holes were 0.7 eV too high on average, and Al₂O₃'s and HfO₂'s on silicon 0.9 to 2.3 eV too high. Nine of the alloy channels weren't compared, SiGe among them. The channel's gap, which the barrier for electrons subtracts, is unchecked, as are the density, the permittivity and the bonds.", "properties": {}}, "caveats": ["The potential feels no long-range field, and it sets where the ions near the interface end up, and so the interface's dipole. Melting eight pairs again in r²SCAN moved their mean barriers by up to 0.7 eV, and the standard errors leave that out.", "A stack has a gap if r²SCAN gives it over 0.3 eV at its one k-point. The others are averaged in, and the mean is unsound if they are the majority.", "By our own rule, a cell is partly crystallised if its cations' strongest Bragg peak is over half a perfect crystal's. Glassy ones have 0.15 to 0.4 of it, and some lie between.", "The hybrid's gaps of these glasses can miss those of real films by about 2 eV either way. Silica's is 9.9 eV against a measured 8.9 (Afanas'ev and Stesmans, 2000)."], "this_stack": {"electron_barrier_ev": 2.674, "hole_barrier_ev": 1.818, "r2scan_gap_at_one_k_point_ev": 0.226}, "mean_of_all_stacks": {"electron_barrier_ev": 2.209, "hole_barrier_ev": 2.282, "percent_with_a_gap": 70.0}, "partly_crystallised": false, "strongest_bragg_peak_of_the_cations": 0.19, "mean_atom_of_the_channel_faces": {"bonds_to_insulator_anions": 1.875, "bonds_to_insulator_cations": 0.0, "bonds_along_the_face": 0.125, "share_with_under_four_bonds": 0.062}, "largest_force_left_ev_angstrom": 1.137, "quench_ps": 13.8, "structure_from_learned_potential": {"lattice_angstrom": [[11.106, 0.0, 0.0], [0.0, 11.106, 0.0], [0.0, 0.0, 31.866]], "sites_fractional": [["Si", 0.0258, 0.0266, 0.44], ["Ge", 0.2413, 0.2443, 0.4366], ["Si", 0.0261, 0.5247, 0.4443], ["Ge", 0.2283, 0.7498, 0.4335], ["Si", 0.5361, 0.0204, 0.4321], ["Ge", 0.7422, 0.2402, 0.4383], ["Si", 0.5129, 0.5185, 0.4369], ["Ge", 0.7242, 0.732, 0.4316], ["Si", 0.1206, 0.382, 0.3946], ["Ge", 0.3798, 0.1258, 0.3933], ["Si", 0.1094, 0.8811, 0.391], ["Ge", 0.377, 0.6284, 0.3932], ["Si", 0.6216, 0.3789, 0.3942], ["Ge", 0.885, 0.1276, 0.3945], ["Si", 0.6237, 0.8773, 0.3871], ["Ge", 0.882, 0.6174, 0.3957], ["Si", 0.0036, 0.2548, 0.3498], ["Ge", 0.2478, 0.0003, 0.3495], ["Si", 0.9967, 0.7473, 0.3492], ["Ge", 0.2471, 0.5016, 0.3498], ["Si", 0.5038, 0.2509, 0.3496], ["Ge", 0.755, 0.0049, 0.3484], ["Si", 0.4995, 0.7505, 0.3476], ["Ge", 0.7494, 0.5, 0.35], ["Si", 0.1223, 0.125, 0.305], ["Ge", 0.3778, 0.375, 0.305], ["Si", 0.1223, 0.625, 0.305], ["Ge", 0.3778, 0.875, 0.305], ["Si", 0.6223, 0.125, 0.305], ["Ge", 0.8778, 0.375, 0.305], ["Si", 0.6223, 0.625, 0.305], ["Ge", 0.8778, 0.875, 0.305], ["Si", 0.0027, 0.0, 0.2614], ["Ge", 0.2472, 0.25, 0.2614], ["Si", 0.0027, 0.5, 0.2614], ["Ge", 0.2472, 0.75, 0.2614], ["Si", 0.5027, 0.0, 0.2614], ["Ge", 0.7472, 0.25, 0.2614], ["Si", 0.5027, 0.5, 0.2614], ["Ge", 0.7472, 0.75, 0.2614], ["Si", 0.1223, 0.375, 0.2178], ["Ge", 0.3778, 0.125, 0.2178], ["Si", 0.1223, 0.875, 0.2178], ["Ge", 0.3778, 0.625, 0.2178], ["Si", 0.6223, 0.375, 0.2178], ["Ge", 0.8778, 0.125, 0.2178], ["Si", 0.6223, 0.875, 0.2178], ["Ge", 0.8778, 0.625, 0.2178], ["Si", 0.0027, 0.25, 0.1743], ["Ge", 0.2472, 0.0, 0.1743], ["Si", 0.0027, 0.75, 0.1743], ["Ge", 0.2472, 0.5, 0.1743], ["Si", 0.5027, 0.25, 0.1743], ["Ge", 0.7472, 0.0, 0.1743], ["Si", 0.5027, 0.75, 0.1743], ["Ge", 0.7472, 0.5, 0.1743], ["Si", 0.1223, 0.125, 0.1307], ["Ge", 0.3778, 0.375, 0.1307], ["Si", 0.1223, 0.625, 0.1307], ["Ge", 0.3778, 0.875, 0.1307], ["Si", 0.6223, 0.125, 0.1307], ["Ge", 0.8778, 0.375, 0.1307], ["Si", 0.6223, 0.625, 0.1307], ["Ge", 0.8778, 0.875, 0.1307], ["Si", 0.0024, 0.9987, 0.0866], ["Ge", 0.2566, 0.2416, 0.0873], ["Si", 0.0025, 0.4969, 0.0877], ["Ge", 0.2493, 0.7501, 0.0859], ["Si", 0.503, 0.9996, 0.0858], ["Ge", 0.7525, 0.2478, 0.0835], ["Si", 0.5043, 0.495, 0.0871], ["Ge", 0.7522, 0.7505, 0.0875], ["Si", 0.124, 0.3649, 0.0477], ["Ge", 0.3882, 0.1257, 0.0385], ["Si", 0.1141, 0.8691, 0.0432], ["Ge", 0.3853, 0.6246, 0.0428], ["Si", 0.6108, 0.3636, 0.0415], ["Ge", 0.8948, 0.1231, 0.0378], ["Si", 0.6289, 0.8765, 0.0432], ["Ge", 0.875, 0.6174, 0.044], ["Si", 0.0421, 0.235, 0.9954], ["Ge", 0.2321, 0.0012, 0.9983], ["Si", 0.0157, 0.7206, 0.0002], ["Ge", 0.2336, 0.5042, 0.0045], ["Si", 0.5395, 0.2092, 0.983], ["Ge", 0.7415, 0.0143, 0.9943], ["Si", 0.5583, 0.7061, 0.0061], ["Ge", 0.7035, 0.5321, 0.0052], ["O", 0.1061, 0.9727, 0.6533], ["O", 0.7615, 0.6193, 0.6333], ["O", 0.9292, 0.8458, 0.6947], ["O", 0.5551, 0.4624, 0.6749], ["O", 0.7661, 0.2862, 0.6676], ["Sc", 0.9634, 0.8795, 0.6264], ["Sc", 0.5243, 0.1841, 0.8345], ["La", 0.5919, 0.4482, 0.8924], ["O", 0.4885, 0.8155, 0.7893], ["O", 0.9437, 0.4784, 0.5827], ["O", 0.2646, 0.4557, 0.9534], ["O", 0.1646, 0.5959, 0.7926], ["La", 0.1251, 0.1519, 0.6051], ["Sc", 0.8246, 0.0333, 0.8779], ["O", 0.8419, 0.8575, 0.8676], ["O", 0.7181, 0.0236, 0.5376], ["O", 0.2171, 0.3639, 0.5853], ["La", 0.2996, 0.4684, 0.8298], ["O", 0.5663, 0.1718, 0.6133], ["O", 0.9765, 0.7357, 0.5875], ["O", 0.4734, 0.6528, 0.6006], ["O", 0.4715, 0.8476, 0.8833], ["Sc", 0.8949, 0.3671, 0.5363], ["O", 0.1713, 0.3172, 0.7836], ["O", 0.5494, 0.7339, 0.9562], ["O", 0.4286, 0.2401, 0.7016], ["O", 0.2609, 0.7483, 0.7256], ["O", 0.6521, 0.358, 0.8323], ["O", 0.391, 0.0758, 0.796], ["O", 0.1187, 0.6189, 0.9884], ["La", 0.3136, 0.3381, 0.5262], ["La", 0.4684, 0.661, 0.7362], ["La", 0.3831, 0.3646, 0.6394], ["O", 0.3105, 0.1636, 0.6269], ["La", 0.7558, 0.734, 0.9223], ["O", 0.2086, 0.744, 0.6334], ["O", 0.3933, 0.1454, 0.5235], ["La", 0.7195, 0.774, 0.8087], ["Sc", 0.9089, 0.295, 0.705], ["O", 0.6095, 0.6227, 0.4534], ["Sc", 0.3329, 0.7776, 0.5883], ["O", 0.412, 0.8895, 0.6369], ["La", 0.6864, 0.4183, 0.6204], ["O", 0.0016, 0.3217, 0.9586], ["La", 0.1298, 0.5602, 0.6072], ["O", 0.1569, 0.6659, 0.8965], ["La", 0.5433, 0.5855, 0.5376], ["O", 0.9882, 0.9908, 0.5757], ["O", 0.5108, 0.3177, 0.9506], ["Sc", 0.7787, 0.1308, 0.7735], ["La", 0.6068, 0.7972, 0.625], ["O", 0.6163, 0.0352, 0.6805], ["Sc", 0.0208, 0.0283, 0.7055], ["O", 0.1201, 0.9981, 0.7536], ["La", 0.1093, 0.7884, 0.7792], ["Sc", 0.3655, 0.9626, 0.5162], ["O", 0.0108, 0.2273, 0.542], ["La", 0.5771, 0.3598, 0.7375], ["O", 0.6669, 0.5733, 0.7578], ["O", 0.1174, 0.6389, 0.4555], ["O", 0.7297, 0.9594, 0.9411], ["O", 0.4287, 0.5681, 0.8769], ["La", 0.0903, 0.818, 0.5286], ["O", 0.9722, 0.4649, 0.4855], ["O", 0.7878, 0.2302, 0.5796], ["O", 0.069, 0.2059, 0.6913], ["Sc", 0.5369, 0.9961, 0.9103], ["La", 0.2599, 0.1647, 0.7416], ["O", 0.6027, 0.1707, 0.7752], ["La", 0.3508, 0.7017, 0.9202], ["O", 0.6226, 0.1304, 0.4485], ["O", 0.651, 0.7817, 0.7], ["O", 0.5103, 0.9412, 0.4734], ["O", 0.2074, 0.8754, 0.8397], ["O", 0.7368, 0.5319, 0.9501], ["La", 0.5198, 0.9874, 0.7468], ["O", 0.1828, 0.3446, 0.8796], ["O", 0.8696, 0.1203, 0.825], ["Sc", 0.7265, 0.1296, 0.6355], ["O", 0.9597, 0.4734, 0.7075], ["La", 0.0593, 0.4846, 0.9146], ["O", 0.9755, 0.9872, 0.4853], ["O", 0.7222, 0.6186, 0.8624], ["O", 0.2443, 0.9163, 0.9511], ["O", 0.4493, 0.4641, 0.4783], ["O", 0.8904, 0.6969, 0.7776], ["Sc", 0.2556, 0.8631, 0.6759], ["La", 0.324, 0.2397, 0.9192], ["Sc", 0.8943, 0.0906, 0.5362], ["O", 0.7816, 0.2606, 0.4917], ["O", 0.9485, 0.3999, 0.858], ["O", 0.1371, 0.1184, 0.4448], ["O", 0.7267, 0.4895, 0.5493], ["La", 0.0843, 0.8779, 0.9009], ["O", 0.2266, 0.6629, 0.5532], ["La", 0.0459, 0.2271, 0.8402], ["O", 0.2383, 0.9246, 0.5586], ["Sc", 0.7658, 0.9317, 0.7011], ["O", 0.4742, 0.093, 0.9598], ["O", 0.7297, 0.9485, 0.7653], ["Sc", 0.3764, 0.9281, 0.836], ["Sc", 0.6476, 0.8756, 0.5181], ["O", 0.7968, 0.9536, 0.6347], ["O", 0.2389, 0.4815, 0.6675], ["O", 0.7657, 0.8052, 0.477], ["La", 0.6021, 0.2005, 0.5394], ["O", 0.9989, 0.0637, 0.8928], ["O", 0.4009, 0.4819, 0.7615], ["Sc", 0.4441, 0.0744, 0.6531], ["O", 0.6789, 0.1651, 0.9874], ["O", 0.4296, 0.3162, 0.862], ["La", 0.1621, 0.4841, 0.7323], ["O", 0.4881, 0.3882, 0.5668], ["Sc", 0.8331, 0.6272, 0.5762], ["La", 0.8215, 0.6378, 0.7089], ["O", 0.479, 0.8563, 0.5482], ["O", 0.8201, 0.3093, 0.7593], ["O", 0.3491, 0.0042, 0.7041], ["O", 0.6953, 0.7416, 0.5589], ["O", 0.1468, 0.1377, 0.9796], ["O", 0.955, 0.7674, 0.9568], ["O", 0.4029, 0.0764, 0.8771], ["La", 0.813, 0.4702, 0.81], ["O", 0.2599, 0.8399, 0.4777], ["O", 0.643, 0.079, 0.8682], ["O", 0.8558, 0.0971, 0.7148]]}, "structure_after_r2scan": {"lattice_angstrom": [[11.106, 0.0, 0.0], [0.0, 11.106, 0.0], [0.0, 0.0, 31.866]], "sites_fractional": [["Si", 0.0213, 0.0245, 0.4389], ["Ge", 0.2377, 0.2414, 0.4404], ["Si", 0.0279, 0.5239, 0.4441], ["Ge", 0.2267, 0.7515, 0.4336], ["Si", 0.5339, 0.0219, 0.4315], ["Ge", 0.7394, 0.2427, 0.4376], ["Si", 0.5131, 0.5216, 0.4369], ["Ge", 0.7234, 0.735, 0.4333], ["Si", 0.1214, 0.3828, 0.3936], ["Ge", 0.3745, 0.1295, 0.3923], ["Si", 0.1085, 0.8802, 0.3905], ["Ge", 0.3757, 0.6307, 0.3933], ["Si", 0.6199, 0.3803, 0.3938], ["Ge", 0.882, 0.1297, 0.3937], ["Si", 0.6237, 0.8771, 0.3868], ["Ge", 0.8808, 0.6197, 0.3953], ["Si", 0.0044, 0.2554, 0.35], ["Ge", 0.2474, 0.9991, 0.3495], ["Si", 0.9971, 0.7471, 0.3491], ["Ge", 0.2475, 0.502, 0.3498], ["Si", 0.5034, 0.2506, 0.3496], ["Ge", 0.7544, 0.0044, 0.3484], ["Si", 0.4995, 0.7501, 0.3478], ["Ge", 0.749, 0.4997, 0.3501], ["Si", 0.1223, 0.125, 0.305], ["Ge", 0.3778, 0.375, 0.305], ["Si", 0.1223, 0.625, 0.305], ["Ge", 0.3778, 0.875, 0.305], ["Si", 0.6223, 0.125, 0.305], ["Ge", 0.8778, 0.375, 0.305], ["Si", 0.6223, 0.625, 0.305], ["Ge", 0.8778, 0.875, 0.305], ["Si", 0.0027, 0.0, 0.2614], ["Ge", 0.2472, 0.25, 0.2614], ["Si", 0.0027, 0.5, 0.2614], ["Ge", 0.2472, 0.75, 0.2614], ["Si", 0.5027, 0.0, 0.2614], ["Ge", 0.7472, 0.25, 0.2614], ["Si", 0.5027, 0.5, 0.2614], ["Ge", 0.7472, 0.75, 0.2614], ["Si", 0.1223, 0.375, 0.2178], ["Ge", 0.3778, 0.125, 0.2178], ["Si", 0.1223, 0.875, 0.2178], ["Ge", 0.3778, 0.625, 0.2178], ["Si", 0.6223, 0.375, 0.2178], ["Ge", 0.8778, 0.125, 0.2178], ["Si", 0.6223, 0.875, 0.2178], ["Ge", 0.8778, 0.625, 0.2178], ["Si", 0.0027, 0.25, 0.1743], ["Ge", 0.2472, 0.0, 0.1743], ["Si", 0.0027, 0.75, 0.1743], ["Ge", 0.2472, 0.5, 0.1743], ["Si", 0.5027, 0.25, 0.1743], ["Ge", 0.7472, 0.0, 0.1743], ["Si", 0.5027, 0.75, 0.1743], ["Ge", 0.7472, 0.5, 0.1743], ["Si", 0.1223, 0.125, 0.1307], ["Ge", 0.3778, 0.375, 0.1307], ["Si", 0.1223, 0.625, 0.1307], ["Ge", 0.3778, 0.875, 0.1307], ["Si", 0.6223, 0.125, 0.1307], ["Ge", 0.8778, 0.375, 0.1307], ["Si", 0.6223, 0.625, 0.1307], ["Ge", 0.8778, 0.875, 0.1307], ["Si", 0.9997, 0.9994, 0.0876], ["Ge", 0.2609, 0.24, 0.0846], ["Si", 0.004, 0.4946, 0.0881], ["Ge", 0.2472, 0.7517, 0.0865], ["Si", 0.5078, 0.9939, 0.0854], ["Ge", 0.7531, 0.2449, 0.0846], ["Si", 0.5014, 0.4949, 0.0875], ["Ge", 0.7537, 0.749, 0.0876], ["Si", 0.1248, 0.3646, 0.0468], ["Ge", 0.3728, 0.0862, 0.0348], ["Si", 0.1024, 0.8627, 0.0448], ["Ge", 0.3815, 0.6253, 0.0444], ["Si", 0.6157, 0.3634, 0.043], ["Ge", 0.8923, 0.1229, 0.0386], ["Si", 0.6301, 0.8716, 0.0424], ["Ge", 0.8725, 0.6112, 0.0449], ["Si", 0.0374, 0.2334, 0.9968], ["Ge", 0.2069, 0.9875, 0.9965], ["Si", 0.0073, 0.7167, 0.0007], ["Ge", 0.2317, 0.5091, 0.0055], ["Si", 0.5628, 0.2374, 0.9856], ["Ge", 0.7426, 0.0127, 0.9954], ["Si", 0.5527, 0.7, 0.0071], ["Ge", 0.7026, 0.5322, 0.0051], ["O", 0.1062, 0.9944, 0.6525], ["O", 0.7594, 0.6232, 0.6348], ["O", 0.9364, 0.8504, 0.6949], ["O", 0.5671, 0.4535, 0.6751], ["O", 0.7908, 0.2692, 0.6613], ["Sc", 0.9726, 0.8798, 0.6281], ["Sc", 0.5261, 0.1898, 0.8379], ["La", 0.5843, 0.4589, 0.8897], ["O", 0.4927, 0.8198, 0.7953], ["O", 0.9377, 0.4794, 0.5837], ["O", 0.2702, 0.4652, 0.9548], ["O", 0.1667, 0.5895, 0.7852], ["La", 0.1544, 0.1226, 0.5901], ["Sc", 0.8224, 0.0348, 0.8797], ["O", 0.8429, 0.858, 0.8694], ["O", 0.7088, 0.0264, 0.5399], ["O", 0.2184, 0.3823, 0.5846], ["La", 0.2851, 0.4688, 0.8308], ["O", 0.5712, 0.1819, 0.6136], ["O", 0.9719, 0.7369, 0.5866], ["O", 0.4623, 0.659, 0.6022], ["O", 0.4895, 0.8594, 0.8895], ["Sc", 0.8945, 0.3652, 0.5374], ["O", 0.1758, 0.3109, 0.7919], ["O", 0.5366, 0.7188, 0.9571], ["O", 0.4239, 0.2439, 0.7024], ["O", 0.2791, 0.7645, 0.7263], ["O", 0.6485, 0.3546, 0.8339], ["O", 0.397, 0.0717, 0.8032], ["O", 0.1145, 0.6199, 0.9894], ["La", 0.3073, 0.3535, 0.526], ["La", 0.4616, 0.6616, 0.7428], ["La", 0.383, 0.3727, 0.6389], ["O", 0.3175, 0.1729, 0.6259], ["La", 0.7427, 0.7351, 0.9218], ["O", 0.1908, 0.7659, 0.633], ["O", 0.3797, 0.1488, 0.5242], ["La", 0.726, 0.7753, 0.8082], ["Sc", 0.9057, 0.2914, 0.7074], ["O", 0.6105, 0.6247, 0.4524], ["Sc", 0.3278, 0.7863, 0.5894], ["O", 0.4073, 0.8981, 0.6372], ["La", 0.701, 0.4133, 0.622], ["O", 0.9915, 0.3165, 0.96], ["La", 0.1246, 0.5658, 0.6086], ["O", 0.1455, 0.6548, 0.8954], ["La", 0.5409, 0.5869, 0.5404], ["O", 0.9845, 0.9857, 0.5735], ["O", 0.5232, 0.3208, 0.9472], ["Sc", 0.7753, 0.1328, 0.7754], ["La", 0.6025, 0.7988, 0.6286], ["O", 0.6212, 0.0374, 0.68], ["Sc", 0.0287, 0.0398, 0.7072], ["O", 0.13, 0.9898, 0.7529], ["La", 0.1172, 0.7836, 0.7773], ["Sc", 0.3608, 0.9665, 0.5145], ["O", 0.0123, 0.2242, 0.5392], ["La", 0.5706, 0.3595, 0.7396], ["O", 0.6678, 0.58, 0.7611], ["O", 0.1191, 0.6378, 0.4545], ["O", 0.7287, 0.9536, 0.9435], ["O", 0.4208, 0.5801, 0.8739], ["La", 0.0817, 0.8189, 0.529], ["O", 0.9738, 0.4646, 0.485], ["O", 0.7909, 0.2301, 0.5747], ["O", 0.077, 0.222, 0.7099], ["Sc", 0.54, 0.0082, 0.9162], ["La", 0.266, 0.1617, 0.7486], ["O", 0.5984, 0.1684, 0.7775], ["La", 0.3406, 0.7053, 0.9179], ["O", 0.6202, 0.1325, 0.4458], ["O", 0.6504, 0.7877, 0.7032], ["O", 0.508, 0.9457, 0.4732], ["O", 0.2218, 0.8604, 0.8445], ["O", 0.7356, 0.5319, 0.9505], ["La", 0.5222, 0.9838, 0.7485], ["O", 0.1745, 0.3456, 0.8849], ["O", 0.8663, 0.1239, 0.8274], ["Sc", 0.7303, 0.1215, 0.6316], ["O", 0.9513, 0.4708, 0.7078], ["La", 0.0441, 0.4843, 0.9166], ["O", 0.9696, 0.9862, 0.4838], ["O", 0.7232, 0.6177, 0.8625], ["O", 0.2289, 0.9068, 0.95], ["O", 0.4488, 0.4686, 0.4779], ["O", 0.8963, 0.6984, 0.7779], ["Sc", 0.2577, 0.8765, 0.6768], ["La", 0.3207, 0.2549, 0.9225], ["Sc", 0.8874, 0.0924, 0.5363], ["O", 0.7781, 0.2625, 0.4904], ["O", 0.9474, 0.4027, 0.8583], ["O", 0.1323, 0.1165, 0.4421], ["O", 0.7239, 0.4914, 0.5496], ["La", 0.0691, 0.8648, 0.8972], ["O", 0.2209, 0.6729, 0.5537], ["La", 0.0445, 0.2247, 0.8445], ["O", 0.2318, 0.9378, 0.5577], ["Sc", 0.7726, 0.9362, 0.7018], ["O", 0.4586, 0.1238, 0.9839], ["O", 0.7308, 0.9521, 0.7664], ["Sc", 0.3878, 0.9249, 0.8405], ["Sc", 0.6397, 0.8776, 0.5206], ["O", 0.8008, 0.9486, 0.6354], ["O", 0.2358, 0.4902, 0.6681], ["O", 0.7603, 0.8068, 0.479], ["La", 0.5943, 0.2073, 0.5401], ["O", 0.9958, 0.058, 0.8948], ["O", 0.403, 0.4758, 0.7647], ["Sc", 0.4472, 0.0889, 0.6562], ["O", 0.6846, 0.16, 0.9785], ["O", 0.4224, 0.322, 0.8634], ["La", 0.153, 0.4552, 0.7305], ["O", 0.4845, 0.3913, 0.5661], ["Sc", 0.8277, 0.6308, 0.5774], ["La", 0.8179, 0.6399, 0.7096], ["O", 0.4697, 0.8595, 0.5476], ["O", 0.8041, 0.3118, 0.7586], ["O", 0.3542, 0.0128, 0.7057], ["O", 0.6873, 0.7441, 0.561], ["O", 0.1416, 0.1351, 0.9809], ["O", 0.9455, 0.7608, 0.9573], ["O", 0.4047, 0.0858, 0.8879], ["La", 0.812, 0.4699, 0.8096], ["O", 0.2551, 0.8446, 0.4769], ["O", 0.6417, 0.0849, 0.8728], ["O", 0.8615, 0.0981, 0.7182]]}, "definitions": "The barrier for holes is the channel's valence edge less the insulator's, and that for electrons is the insulator's conduction edge less the channel's. By our own rule, the glass's valence edge passes over one filled level for every 20 anions, which in oxides usually puts it 0.2 to 0.7 eV under the highest, and with nitrogen can put it further. Its conduction edge passes over up to as many empty levels that are spread over fewer than ten atoms.", "run_times": ["r²SCAN and HSE06 on the channel's crystal in our DFT code (8 atoms): 40 s on 16 vCPUs (AMD EPYC).", "melt, quench and vibrations of the glass with PET-MAD, 6 runs (100 atoms): 939 to 1,345 s each on 4 vCPUs (Intel Xeon).", "r²SCAN relaxation of the glass in our DFT code, 6 runs (100 atoms): 107 to 653 s each on 16 vCPUs (AMD EPYC, Intel Xeon).", "levels of the glass in our DFT code, once with HSE06 and twice with dielectric-dependent PBE0, 6 runs (100 atoms): 253 to 316 s each on 16 vCPUs (AMD EPYC).", "melt and quench of the insulator on the channel with PET-MAD, 10 runs (214 atoms): 508 to 1,032 s each on 16 vCPUs (AMD EPYC, Intel Xeon).", "r²SCAN relaxation of the stack in our DFT code, 10 runs (214 atoms): 209 to 1,281 s each on 16 vCPUs (AMD EPYC, Intel Xeon)."]}